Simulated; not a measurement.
{"formula": "LaCu6P2", "space_group": "P4/mmm", "property": "orbital make-up of the electronic states", "method": {"name": "r²SCAN, with Löwdin's projections of the states", "program": "our DFT code", "known_error": "In our tests on 61 crystals, our DFT code and VASP agreed within 0.05 eV on a centre and 1 point on a share nine times in ten, but another choice of orbitals often changes a share by 10 to 60% of itself, and typically moves a centre by 0.1 eV, or by 0.3 for an early metal's d and 0.7 for a metal's p."}, "notes": ["Our DFT code projects the states on free atoms' orbitals, made orthogonal by Löwdin's method, and our own script averages over energy, so counts and shares are approximate.", "A shell's centre is the mean energy of the middle 80% of its filled states, over all its element's atoms, and its marks are the means around their 10% and 90% points. Its count includes its share of the bonds, so a formally empty shell has one too.", "Energies are from the Fermi level, and states are counted down to −12 eV, or −17 for La 5d and P 3p. A shell may have gaps between its marks, so its centre is a mean and needn't be a level. Weight in a distant band can pull a mark far out, and the centre too.", "Densities of states are of both spins, and are converged to about 5%, except beside narrow peaks and in dips. Those at the Fermi level are averaged over about 0.1 eV, so beside a steep edge they take in its tail.", "The rest of the states lies in shells that aren't named, such as most elements' outer s, or in no orbital, as between the atoms. Most metals' empty p shells aren't projected on, so their neighbours' counts and shares take in part of that weight.", "The d shell of La is wide enough to take in part of the neighbours' states, so its weight in the filled states and at the Fermi level can be too high.", "The f shell of La is empty in the free atom, so its count is mixed in from other states, and its weight in the filled states and at the Fermi level depends much on the projection."], "values": {"filled_shells": {"La 5d": {"electrons_per_atom": 2.2, "centre_eV": -3.19, "lower_mark_eV": null, "upper_mark_eV": -0.4}, "La 4f": {"electrons_per_atom": 0.2, "centre_eV": -1.98, "lower_mark_eV": -5.8, "upper_mark_eV": -0.2}, "Cu 3d": {"electrons_per_atom": 9.8, "centre_eV": -3.19, "lower_mark_eV": -4.7, "upper_mark_eV": -1.8}, "P 3p": {"electrons_per_atom": 4.0, "centre_eV": -3.94, "lower_mark_eV": -6.3, "upper_mark_eV": -0.9}}, "states_at_the_fermi_level_per_eV_per_atom": 0.37, "mean_states_per_eV_per_atom_in_ranges_from_the_fermi_level": {"−1.5 to 0 eV": 0.47, "−0.3 to 0 eV": 0.35, "0 to 0.3 eV": 0.36, "0 to 1.5 eV": 0.27}, "shares_at_the_fermi_level_percent": {"La 5d": 27, "Cu 3d": 20, "P 3p": 16, "La 4f": 3, "the rest": 34}, "states_at_the_fermi_level_per_eV_per_atom_of_its_element": {"La 5d": 0.89, "La 4f": 0.1, "Cu 3d": 0.11, "P 3p": 0.26}}, "structure": {"cell": {"a": 3.907, "c": 8.626}, "sites": [["La", "1a", 0, 0, 0], ["Cu", "1b", 0, 0, 0.5], ["Cu", "1d", 0.5, 0.5, 0.5], ["Cu", "4i", 0, 0.5, 0.3179], ["P", "2h", 0.5, 0.5, 0.1772]], "relaxed_in": "r²SCAN", "starting_structure": "a calculated one from the Alexandria database"}, "ground_state": {"method": "r²SCAN", "program": "our DFT code", "energy_above_hull_meV_per_atom": 28, "magnetic_order": "none"}, "notes_on_the_results": {"notes": ["Part of La 5d lies far down, among the s bands, which pull its lower mark down to −9.3 eV, so that isn't given as a value.", "Within 1.5 eV of the Fermi level the density of states, per eV and atom and averaged over about 0.1 eV, is highest (0.77) at the lower end of that range. Within 1.5 eV of the Fermi level it is lowest (0.20) at +1.00 eV."]}, "run_times": {"this_property": ["Our DFT code, r²SCAN single point with density of states (9 atoms, 324 k-points, 2,312-point k-mesh for the density of states): 18 s on 16 vCPUs (AMD EPYC)."]}}